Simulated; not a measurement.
{"formula": "Sr8PtAg2", "space_group": "C2/m", "property": "Bader charges", "method": {"name": "r²SCAN, with Bader's analysis of the density", "program": "our DFT code", "known_error": "In our tests on over 100 crystals, our DFT code's and VASP's mean charges of an element differed by 0.01 e in the median, and by about 0.3 e at most, in perchlorates, where our DFT code's match a calculation with all the electrons."}, "notes": ["Sites are numbered by element in the order of the structure's list, and are given only where an element's atoms differ by 0.05 e or more.", "A Bader charge is not an oxidation state: in a salt it's usually smaller, and in an alloy it also counts how the atoms share the space.", "Our own script averages the atoms' charges, and gives any maximum of the density on a bond between two like atoms of a non-metal or metalloid to those atoms.", "Electrons between the atoms, as in an electride, count as an atom's unless the density has a maximum there.", "The values leave out spin–orbit coupling."], "values": {"mean_charges_e": {"Sr": 0.94, "Pt": -2.87, "Ag": -2.34}, "charges_of_unlike_sites_e": {"Sr1": 0.82, "Sr2": 0.86, "Sr3": 1.05}, "mean_basin_volumes_Å3": {"Sr": 35.1, "Pt": 65.0, "Ag": 66.1}}, "structure": {"cell": {"a": 13.667, "b": 9.877, "c": 7.441, "beta": 108.04}, "sites": [["Sr", "4i", 0.1317, 0, 0.751], ["Sr", "4i", 0.4182, 0, 0.2215], ["Sr", "8j", 0.1421, 0.203, 0.2456], ["Pt", "2a", 0, 0, 0], ["Ag", "4i", 0.3182, 0, 0.5645]], "relaxed_in": "r²SCAN", "starting_structure": "a calculated one from the Alexandria database"}, "ground_state": {"method": "r²SCAN", "program": "our DFT code", "energy_above_hull_meV_per_atom": 39, "magnetic_order": "none"}, "run_times": {"this_property": ["Our DFT code, r²SCAN single point with Bader charges (11 atoms, 175 k-points): 18 s on 16 vCPUs (AMD EPYC)."]}}